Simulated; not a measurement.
{"formula": "LaYO2(CN2)", "space_group": "P3m1", "property": "piezoelectric response", "method": {"name": "r²SCAN, from the Berry phases and stresses of strained cells, the Born charges and the vibrations at Γ, at 0 K", "program": "dft", "known_error": "In our tests of r²SCAN on three crystals like wurtzite, d₃₃ was 2 to 20% from the measured one, and a soft crystal's coefficients, or those whose electrons' and atoms' parts largely cancel, can be much further off."}, "notes": ["The coefficients are the independent ones of one domain, in Voigt's notation, with x along a and y in the plane of a and b. e is for a held strain, and d for a free crystal. Both change sign in the inverted crystal.", "The remaining notes are on the crystal's structure and ground state.", "The gap in r²SCAN is typically 20 to 30% too narrow, by our tests."], "caution": "Some of these results are doubtful; see the notes after them.", "values": {"largest_longitudinal_e_C_per_m2": 0.14, "largest_longitudinal_d_pC_per_N": null, "largest_shear_d_pC_per_N": null, "size_of_hydrostatic_d_pC_per_N": 0.4, "largest_longitudinal_g_mV_m_per_N": null, "largest_thickness_coupling_k2_percent": 0.1, "largest_shear_thickness_coupling_k2_percent": 0.3, "largest_clamped_film_e31f_C_per_m2": 0.16, "largest_harvesting_figure_GPa": 0.25, "e_C_per_m2": {"e15": 0.04, "e22": -0.08, "e31": -0.01, "e33": -0.14}, "d_pC_per_N": null, "elastic_constants_GPa": {"C11": 166, "C12": 86.6, "C13": 83.2, "C33": 207, "C44": 6.3, "C14": -3.4}}, "structure": {"cell": {"a": 3.858, "c": 8.302}, "sites": [["La", "1a", 0, 0, 0], ["Y", "1b", "1/3", "2/3", 0.3595], ["C", "1c", "2/3", "1/3", 0.6724], ["O", "1a", 0, 0, 0.2935], ["O", "1b", "1/3", "2/3", 0.0881], ["N", "1c", "2/3", "1/3", 0.5246], ["N", "1c", "2/3", "1/3", 0.8205]], "relaxed_in": "r²SCAN", "starting_structure": "a calculated one from the Open Quantum Materials Database"}, "ground_state": {"method": "r²SCAN", "program": "dft", "energy_above_hull_meV_per_atom": 31, "magnetic_order": "none"}, "notes_on_the_results": {"notes": ["Strain coefficients, for a free crystal, as calculated but too unsure to count: d₁₅ = 7.4, d₂₂ = −1.3, d₃₁ = 0.2 and d₃₃ = −0.8 pC/N.", "The longitudinal e is largest in size along c, at −0.14 C/m². Of that, −0.04 comes from the electrons with the atoms held, and −0.10 from the atoms' shifts, to which the vibration at 249 cm⁻¹ (44% Y, 39% N and 15% C, by kinetic energy) gives −0.29.", "A plate's most nearly longitudinal thickness vibration has a coupling k² of up to 0.1%, with the plate's normal along c. Along it, the static permittivity with the cell held is 13.2, and the stiffness against stretching is 207 GPa. A shear thickness vibration's k² is up to 0.3%, with the normal along a. Its motion is along (x, y, z) = (0.00, 0.10, 1.00), with an e of 0.05 C/m² in size and a stiffness at zero field of 6.0 GPa. The static permittivity along that normal is 12.0.", "In a film that its substrate holds in the plane, the transverse coefficient e₃₁,f, which is the charge on its faces for a stretch in the plane, is up to 0.16 C/m² in size, with the film's normal along (x, y, z) = (0.00, −1.00, 0.07). With that normal, e₃₁,f is −0.16 C/m² for a stretch along (x, y, z) = (1.00, 0.00, 0.00), against −0.11 for one across that. Of the −0.16, +0.01 comes from the electrons with the atoms held, and −0.17 from the atoms' shifts, to which the vibration at 183 cm⁻¹ (60% N, 20% C and 18% Y, by kinetic energy) gives −0.86. The harvesting figure e₃₁,f²/ε is up to 0.25 GPa, with the normal along (x, y, z) = (0.00, −1.00, 0.07), where the film's relative permittivity is 12.0.", "The strain coefficients d are too unsure to count one by one, since together they would change by more than a quarter with C₁₁, C₂₂, … C₆₆ each 1 GPa stiffer and the vibrations stiffer by their likely error. Most of that change comes from the vibrations, the lowest of which is at 104 cm⁻¹. So stiffened, the largest longitudinal d would be 2.1 pC/N, a plate's largest voltage coefficient g would be 19.9 mV m/N and the largest shear coefficient would be 4.4 pC/N. The hydrostatic coefficient, which is the polarisation that an equal pressure on all sides gives, is less sensitive, and is 0.4 pC/N in size. For a field along the polar axis, in whichever sense gives the larger result, the least of the three principal strain coefficients is −0.2 pC/N. That is no further from zero than its error of 0.8 pC/N, so its sign isn't settled.", "Those oversensitive figures came out as follows: the largest longitudinal d 3.6 pC/N, a plate's largest g 33.4 mV m/N and the largest shear coefficient 7.9 pC/N."]}, "run_times": {"this_property": ["r²SCAN DFPT Γ-point phonons, permittivity and Born charges with their ground state (7 atoms, 108 k-points, further k-points of its own for the field's response): 12 s on 16 vCPUs (AMD EPYC).", "r²SCAN single point with Berry-phase polarisation, 5 runs (7 atoms, 147 k-points): 8 to 12 s each on 4 vCPUs (AMD EPYC), summing to 52 s.", "Together these used 6.7 vCPU-minutes."]}}